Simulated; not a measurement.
{"formula": "CaMn(PO4)2", "space_group": "C2/m", "property": "effective masses", "method": {"name": "r²SCAN+U without spin–orbit coupling or phonons, as the bare bands' conductivity masses, averaged over each edge's carriers at 300 K", "program": "The DFT code and BoltzTraP2 26.3.1"}, "notes": ["A carrier's mass is the harmonic mean over directions.", "The distance to the next band is the least at one k-point, among the states within 0.1 eV of the edge.", "The masses are averaged over magnetic domains.", "The moments are held in their order, which a real crystal may have lost at 300 K. Another order, even of nearly the same energy, can halve or double a heavy mass.", "Values are capped at 50 mₑ. A heavier mass is only rough, and the interpolation's noise can make it far too light.", "These masses can depend strongly on the U, and with the same U two codes differed by a quarter in one of our tests. Real carriers in such a crystal may hop as small polarons, which are left out.", "The remaining notes are on the crystal's structure and ground state.", "In our tests on oxides, the gap in r²SCAN with a U missed measured ones by 0.5 eV on average, and was about as often too wide as too narrow.", "r²SCAN+U can choose the wrong magnetic order, or give one to a crystal that really has none."], "caution": "Some of these results are doubtful; see the notes after them.", "values": {"electron_mass_mₑ": 17, "electron_masses_by_direction_mₑ": {"along b": 11, "at 41° from c": 14, "at 41° from the normal to the bc plane": "over 50"}, "electron_density_of_states_mass_mₑ": 13, "effective_density_of_conduction_states_at_300_K_per_cm3": 1.2e+21, "distance_to_the_next_conduction_band_of_its_spin_eV": 0.32, "hole_mass_mₑ": 2.5, "hole_masses_by_direction_mₑ": {"along b": 1.5, "at 36° from c": 2.1, "at 36° from the normal to the bc plane": 19}, "hole_density_of_states_mass_mₑ": 3.7, "effective_density_of_valence_states_at_300_K_per_cm3": 1.8e+20, "distance_to_the_next_valence_band_of_its_spin_eV": 0.16}, "structure": {"cell": {"a": 7.771, "b": 5.142, "c": 6.946, "beta": 92.45}, "sites": [["Ca", "2a", 0, 0, 0], ["Mn", "2c", 0, 0, 0.5], ["P", "4i", 0.3637, 0, 0.7163], ["O", "4i", 0.2356, 0, 0.5435], ["O", "4i", 0.2932, 0, 0.9141], ["O", "8j", 0.0201, 0.2528, 0.3003]], "relaxed_in": "r²SCAN+U (U = 1.7 eV on Mn)", "starting_structure": "a calculated one from the Open Quantum Materials Database"}, "ground_state": {"method": "r²SCAN+U", "program": "dft", "energy_above_hull_meV_per_atom": 0, "magnetic_order": "antiferromagnetic"}, "notes_on_the_results": {"notes": ["Electrons: 10.7 mₑ along b, 14.3 at 41° from c and 120 at 41° from the normal to the bc plane, with a harmonic mean of 17.4. Their density-of-states mass, with all bands and valleys, is 13.0 mₑ. At the edge's own wavevector, the next band of its spin lies 0.49 eV higher. Among the states within 0.1 eV of the edge, that vertical distance falls to about 0.32 eV.", "The magnetic cell is twice as large as the crystal's primitive cell. That folds the bands, so the next band can be the same one, brought from another wavevector."], "on_the_method": {"known_error": "We have no test on magnets or on bands as narrow as its electrons', whose masses depend strongly on the functional and the U, and whose real carriers often hop as small polarons."}}, "run_times": {"this_property": ["r²SCAN+U single point with band energies, 5 runs (24 atoms, 144 k-points, spin-polarised): from 27 s (bands at 58 k-points) to 75 s (bands at 320 k-points) on 16 vCPUs (AMD EPYC), summing to 4.4 min.", "BoltzTraP2, band interpolation and Boltzmann transport (24 atoms, 12 bands, 432 irreducible k-points): 10 s on 4 vCPUs (Intel Xeon).", "Together these used 71 vCPU-minutes."]}}